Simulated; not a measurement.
{"formula": "CaRhSn2", "space_group": "Cmcm", "property": "vacancy", "of": {"defect": "Sn vacancy", "charge": 0}, "method": {"name": "r²SCAN supercell, relaxed in a fixed cell", "program": "dft", "known_error": "In 25 pure metals the vacancy's energy was 0.3 eV from the measured one on average and up to 1.1 eV off; no alloy or metallic compound was checked, and of magnetic compounds only two oxides, whose O vacancies were 0.3 and 0.9 eV too high."}, "notes": ["It is in a supercell of 48 atoms that repeats every 10.9 Å.", "In the compound the chemical potential of Sn is at most its element's, and wherever it is lower, the vacancy costs less by as much.", "The values leave out spin–orbit coupling."], "caution": "Some of these results are doubtful; see the notes after them.", "structure": {"cell": {"a": 4.374, "b": 10.904, "c": 7.451}, "sites": [["Ca", "4c", 0, 0.0665, 0.25], ["Rh", "4c", 0, 0.7905, 0.25], ["Sn", "8f", 0, 0.3545, 0.0476]], "relaxed_in": "r²SCAN", "starting_structure": "a calculated one from the Materials Project"}, "values": {"formation_energy_with_its_atom_put_in_its_element_eV": 1.62, "the_same_with_no_atom_moved_eV": 1.99, "element_as": "grey Sn (space group Fd-3m)", "change_of_net_moment_muB": 0.0}, "ground_state": {"method": "r²SCAN", "program": "dft", "energy_above_hull_meV_per_atom": 0, "magnetic_order": "none"}, "notes_on_the_results": {"notes": ["The energy with no atom moved is rough, since it adds the gain by relaxing as found on the relaxation's coarser k-points.", "Relaxing moves the nearest atoms: 3 Rh by 0.15 Å outwards; 4 Sn by 0.01 to 0.20 Å inwards; 2 Ca by 0.18 Å inwards.", "The final run's finer k-points raised the vacancy's energy by 0.11 eV, which is included. A learned potential (PET-OMat) gave DFT its first guess, and found no other low minimum by pushing the atoms around this vacancy."]}, "run_times": {"this_property": ["The learned potential PET-OMat, relaxations of a supercell with a vacancy (47 atoms, 1 defect position): 31 s on 16 vCPUs (Intel Xeon).", "r²SCAN relaxation in a fixed cell, 2 runs (16 k-points, 4 steps): 55 s (47 atoms) and 64 s (48 atoms) on 16 vCPUs (Intel Xeon).", "r²SCAN single point, 4 runs (47 atoms): from 18 s (16 k-points) to 4.2 min (144 k-points) on 16 vCPUs (Intel Xeon), summing to 7.2 min.", "r²SCAN single point, 2 runs (8 atoms): 11 s (96 k-points) and 86 s (864 k-points) on 4 vCPUs.", "Together these used 2.7 vCPU-hours.", "Its runs, timed or not, include those on the perfect crystal, but not any shared ones behind its element's energy."]}}